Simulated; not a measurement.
{"material": "amorphous Ge₁₈S₈₂", "nominal_atomic_percent": {"Ge": 18.0, "S": 82.0}, "how_its_cells_were_made": "A learned potential (a NEP) cooled 6 melts of about 100 atoms (starting temperature 1200 K) at 0.7 K/ps, under 0.3 GPa, and another, PET-MAD, annealed them. VASP, in r²SCAN+rVV10 without spin, then relaxed each glass's atoms and volume at 0 K. The melts were cooled under a load, which was chosen to bring six trial glasses near their measured densities. So fast a quench leaves more disorder than a real glass has, and the composition may really crystallise or unmix.", "cell": "Number 2 of 6. One cell's values scatter about the glass's.", "atoms_in_the_cell": {"Ge": 18, "S": 82}, "structure": {"method": "A learned potential's quench, last relaxed in r²SCAN+rVV10 by our DFT code.", "cubic_cell_side_angstrom": 14.041, "positions_angstrom": {"Ge": [[10.32, 12.23, 12.35], [2.4, 12.98, 8.9], [6.35, 7.01, 11.54], [4.23, 0.13, 13.05], [3.21, 12.41, 2.89], [10.33, 4.62, 6.29], [6.56, 6.4, 1.06], [8.07, 8.15, 8.9], [1.58, 6.59, 9.16], [3.03, 10.89, 6.15], [3.58, 5.86, 13.41], [13.93, 11.55, 2.75], [1.19, 13.63, 0.42], [11.74, 12.46, 5.32], [11.63, 2.12, 8.74], [9.85, 3.28, 3.29], [9.89, 10.85, 9.21], [1.43, 1.04, 11.32]], "S": [[12.08, 10.89, 11.85], [12.78, 1.1, 7.11], [6.03, 7.6, 2.89], [10.97, 4.25, 8.36], [10.07, 8.71, 9.72], [2.08, 5.3, 2.96], [12.19, 3.86, 13.56], [11.08, 0.3, 12.34], [4.41, 12.35, 9.74], [13.74, 13.02, 4.41], [1.99, 3.78, 1.53], [10.72, 1.91, 1.76], [9.51, 11.41, 0.25], [5.53, 13.25, 8.21], [11.04, 0.35, 6.2], [2.84, 0.86, 7.78], [11.91, 11.66, 8.62], [8.1, 5.74, 10.91], [3.59, 12.75, 5.05], [6.16, 13.3, 12.27], [0.85, 5.87, 11.15], [2.97, 7.96, 13.97], [9.97, 9.45, 13.77], [12.39, 3.12, 1.36], [8.34, 11.14, 7.59], [5.0, 4.87, 0.78], [5.63, 10.45, 1.15], [13.98, 6.66, 7.61], [13.95, 7.31, 1.88], [8.78, 11.99, 10.77], [3.12, 7.65, 6.26], [13.37, 12.45, 0.78], [11.98, 9.64, 13.52], [9.67, 1.34, 11.25], [12.76, 2.66, 10.59], [0.68, 2.66, 9.97], [2.96, 4.91, 8.46], [1.41, 11.51, 7.57], [7.4, 13.96, 13.8], [12.71, 9.89, 3.65], [11.29, 5.83, 13.58], [1.93, 10.67, 2.4], [12.06, 10.75, 6.79], [2.0, 4.43, 6.67], [0.2, 5.86, 3.44], [3.58, 1.53, 11.43], [8.43, 13.0, 4.48], [6.78, 7.95, 13.51], [0.84, 13.1, 10.48], [4.81, 10.11, 7.3], [11.72, 6.4, 11.7], [7.85, 5.94, 8.86], [6.7, 1.82, 0.02], [7.95, 0.42, 3.11], [3.65, 9.16, 12.46], [13.56, 7.35, 11.73], [8.27, 4.94, 0.98], [12.29, 8.31, 2.34], [4.83, 1.37, 0.81], [9.89, 0.8, 9.27], [10.41, 6.83, 5.97], [5.05, 8.3, 6.32], [5.29, 12.28, 1.97], [7.98, 2.28, 4.04], [6.35, 8.8, 10.2], [0.42, 1.3, 13.3], [2.6, 8.59, 9.32], [4.46, 5.81, 11.35], [1.68, 4.65, 13.74], [4.85, 1.12, 8.27], [2.79, 12.5, 13.38], [8.05, 9.2, 6.91], [0.04, 4.62, 7.2], [11.49, 3.48, 4.81], [2.34, 9.08, 4.96], [9.64, 5.36, 2.46], [6.89, 9.4, 2.46], [10.1, 11.96, 3.85], [8.13, 4.62, 5.78], [2.14, 0.28, 2.33], [8.33, 6.72, 5.69], [2.1, 9.44, 11.12]]}}, "density": {"method": "The volume that VASP's r²SCAN+rVV10 gave after the learned potential's quench.", "known_error": "It was about 4% under the measured density in 32 chalcogenide glasses and films.", "g_per_cm3": 2.36}, "thermal_conductivity": {"method": "Calculated by the harmonic theory of Allen and Feldman, in r²SCAN+rVV10 without spin, by our plane-wave PAW DFT code. That relaxed the cell's atoms again at its volume, to 0.003 eV/Å, and found its force constants by perturbation theory, at 300 eV and Γ. They were interpolated to 4×4×4 wavevectors, with the long-ranged forces of the Born charges. A mode's diffusivity sums its couplings to the others by the heat flux, and we gave that sum's delta function a Gaussian's standard deviation of 0.65 meV, which is four spacings of the lower half of the modes. The modes have Bose–Einstein statistics, and the structure is frozen at every temperature. Anharmonicity, the long free paths of sound waves, any electrons' heat and a film's interfaces are left out.", "known_error": "It usually reads low, and it failed its check on changes. For about 35 chalcogenide glasses and films at room temperature, it gave a median of about 0.75 of the measured value, and 0.6 to 1.15 for eight in ten. Most bulk selenides read about 0.7, as did Ge₂Sb₂Te₅, the best-measured film, while one laboratory's films and two Te-rich glasses mostly read high. It followed the changes among bulk Ge–Ga–Se glasses, but among like tellurides it did worse than assuming none. Other temperatures are unchecked, and many such glasses soften or crystallise below 600 K.", "at_300_k_w_per_m_k": 0.163, "along_x_y_and_z_at_300_k_w_per_m_k": [0.144, 0.14, 0.207], "by_temperature_w_per_m_k": {"100 K": 0.137, "150 K": 0.15, "200 K": 0.157, "250 K": 0.161, "300 K": 0.163, "400 K": 0.166, "500 K": 0.167, "600 K": 0.168}}, "dielectric_response": {"method": "Perturbation theory in r²SCAN+rVV10 by our DFT code, on one shifted k-point, with the ions' part from the harmonic modes at Γ. One soft mode can dominate that part in a cell.", "known_error": "These weren't checked against measurements, and defect levels in a quenched cell's gap can inflate them. In 99 chalcogenide cells the electronic constant was a median 6% above that of a method in VASP, and the static one 9%.", "electronic_dielectric_constant": 4.5, "static_dielectric_constant": 5.55, "mean_born_charges_e": {"Ge": 2.42, "S": -0.53}}, "run_times": ["r²SCAN+rVV10 relaxation, perturbation theory with a field and Allen–Feldman sums in our DFT code (100 atoms): 550 s on 16 vCPUs (AMD EPYC)."]}